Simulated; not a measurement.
{"formula": "C26H22Br2N2O4", "space_group": "P-1", "property": "band gap", "method": {"name": "HSE06, without phonons or spin–orbit coupling, but for the values that name the coupling", "program": "dft", "known_error": "In our tests on crystals of molecules or rare-gas atoms, HSE06's gap was 2 to 4.6 eV narrower than our G₀W₀'s and 3.8 narrower than one measured band gap, though 0.3 above one edge of absorption."}, "notes": ["Coordinates of k are in the reciprocal axes of the conventional cell."], "values": {"band_gap_eV": 4.44, "gap_type": "indirect", "valence_top_at": "zone-boundary point k = (0, 0, 0.5)", "conduction_bottom_at": "zone-boundary point k = (0, 0.5, 0)", "least_direct_gap_eV": 4.51, "least_direct_gap_at": "Γ", "band_gap_with_spin_orbit_eV": 4.43}, "structure": {"cell": {"a": 6.992, "b": 7.424, "c": 11.077, "alpha": 95.22, "beta": 93.64, "gamma": 103.07}, "sites": [["C", "2i", 0.0036, 0.1484, 0.1379], ["C", "2i", 0.0509, 0.5822, 0.9687], ["C", "2i", 0.0758, 0.2891, 0.0655], ["C", "2i", 0.1178, 0.0271, 0.1682], ["C", "2i", 0.1814, 0.5356, 0.6405], ["C", "2i", 0.2638, 0.299, 0.0274], ["C", "2i", 0.2819, 0.4101, 0.6843], ["C", "2i", 0.2902, 0.6971, 0.6016], ["C", "2i", 0.369, 0.1722, 0.0624], ["C", "2i", 0.4018, 0.6839, 0.2626], ["C", "2i", 0.4084, 0.3925, 0.3541], ["C", "2i", 0.487, 0.4456, 0.6881], ["C", "2i", 0.4943, 0.735, 0.6029], ["H", "2i", 0.0224, 0.5067, 0.6391], ["H", "2i", 0.0674, 0.9161, 0.2243], ["H", "2i", 0.1093, 0.5341, 0.8855], ["H", "2i", 0.1416, 0.8669, 0.8293], ["H", "2i", 0.1773, 0.6644, 0.0288], ["H", "2i", 0.2, 0.2834, 0.7155], ["H", "2i", 0.2493, 0.366, 0.3519], ["H", "2i", 0.329, 0.4021, 0.9695], ["H", "2i", 0.4246, 0.1381, 0.4285], ["H", "2i", 0.4236, 0.9095, 0.1837], ["H", "2i", 0.5158, 0.1776, 0.034], ["O", "2i", 0.2223, 0.6574, 0.2618], ["O", "2i", 0.4872, 0.1732, 0.7821], ["N", "2i", 0.2984, 0.0382, 0.1313], ["Br", "2i", 0.1564, 0.874, 0.546]], "relaxed_in": "r²SCAN+rVV10", "starting_structure": "a measured one from the Crystallography Open Database"}, "ground_state": {"method": "r²SCAN+rVV10", "program": "dft", "energy_above_hull_meV_per_atom": 229, "band_gap_eV": 3.66, "magnetic_order": "none"}, "notes_on_the_results": {"notes": ["The gap with spin–orbit coupling is HSE06's, less the 0.01 eV that the coupling takes from the gap in r²SCAN on this structure."]}, "run_times": {"this_property": ["HSE06 single point with band energies (56 atoms, 12 k-points, bands at 6 k-points): 43 s on 16 vCPUs (Intel Xeon).", "r²SCAN single point, 2 runs (56 atoms): 9 s (18 k-points) and 25 s (80 k-points) on 16 vCPUs.", "r²SCAN single point with band energies, 2 runs (56 atoms, 18 k-points): 21 s (bands at 36 k-points) and 22 s (bands at 88 k-points) on 16 vCPUs (Intel Xeon).", "r²SCAN+SOC single point with band energies (56 atoms, 18 k-points, with a search for the band edges over many further k-points): 56 s on 16 vCPUs (Intel Xeon).", "Together these used 47 vCPU-minutes.", "Of these, the runs added for a study of the band edges with spin–orbit coupling (methods run: r²SCAN, r²SCAN+SOC) used 35 vCPU-minutes.", "A calculation may also rest on runs that weren't added for it."]}}